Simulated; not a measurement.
{"material": "amorphous SiO₂/largely crystalline HfO₂ with an oxide layer of 50% Dy and 50% Lu", "family": "dipole layers between amorphous silica and largely crystalline hafnia", "design": {"dopant": "Lu", "codopant": "Dy", "share": 50}, "added_cations_1e14_per_cm2": {"Dy": 3.63, "Lu": 3.63}, "method": "Learned potentials made this structure. NEP89 quenched the two films, and PET-MAD relaxed them, and then, with every mass set to 25 u, melted the middle of the stack at 5000 K, held it at 3200 K for 4.5 ps, cooled it to 1400 K in 9 ps and then to 100 K, and relaxed it. r²SCAN in our DFT code at 500 eV (PAW, Γ point, dipole correction) then relaxed it for up to 12 steps, towards 0.12 eV/Å. Atoms tagged 0 stayed where the potentials put them, and those tagged 2 moved as one body. The undoped stacks' and crystalline oxides' values were calculated beforehand in our DFT code, with the same PAW files. A threshold shift is the vacuum step of a blank, which is the same stack with a layer of HfO₂, less this stack's. The learned potential is poor for open 4f shells, so it melted Y in place of Dy, and only the DFT relaxation tells the two apart. There Dy is trivalent, with its 4f electrons held in the core, so their levels are left out of the gap.", "check_against_measurements": "This method missed its check: for six elements, differences between mean shifts were 0.32 V off, where 0.25 was allowed and predicting no change gives 0.44. That supports a large change's direction, and not its size. The other quantities are unchecked. Measured with Dy alone, in other stacks: about −0.25 V from a 1 nm cap, of which an unknown share reached the interface (Van Elshocht et al., Journal of Vacuum Science and Technology B 27, 209, 2009). No measured shift was compared for Lu.", "limits": "There is no silicon channel, gate metal or fixed charge, and the layer was put at the interface by hand. The potentials have no explicit long-range electrostatics. PET-MAD's energies favour large dipoles more than r²SCAN's do, so it probably exaggerates differences between layers. The slab's free faces can set its gap. The melt's height is fixed by an assumed volume for each oxide, which the added thickness mostly repeats.", "note": "This is one small glass. Its step scatters from glass to glass by 0.6 to 1.2 V, depending on the layer, so only the mean of many is a prediction. A state's shares are as our DFT code divides it among the atoms, and another division would give other shares.", "caution": "Some of these results are doubtful; see the notes after them.", "zero_of_the_shifts": "The blank only adds HfO₂ to HfO₂, which should shift nothing, yet its vacuum step lies 0.26 ± 0.05 V from that of the stack with no layer, for an unknown cause. So the zero of these shifts is unsure by about that much, and those from the blank were mostly more negative than the measured ones.", "threshold_shift_of_all_cells_V": {"mean": -0.386, "standard_error": 0.072, "cells": 128, "mean_from_the_stack_with_no_layer": -0.121}, "r2SCAN": {"vacuum_step_hafnia_less_silica_eV": -3.11, "slab_gap_eV": 3.075, "highest_filled_state_shares": {"O": 0.94, "Si": 0.02, "Hf": 0.0, "Lu": 0.02, "Dy": 0.03}, "lowest_empty_state_shares": {"O": 0.39, "Si": 0.0, "Hf": 0.6, "Lu": 0.0, "Dy": 0.0}, "threshold_shift_V": 0.724, "largest_force_left_eV_per_angstrom": 0.331, "dopants": {"Dy": {"effective_coordination_number": 6.57, "oxygen_bond_angstrom": 2.308, "share_of_its_oxygens_on_Si": 0.67, "share_of_its_oxygens_on_Hf": 0.38}, "Lu": {"effective_coordination_number": 4.24, "oxygen_bond_angstrom": 2.132, "share_of_its_oxygens_on_Si": 0.82, "share_of_its_oxygens_on_Hf": 0.24}}, "Si_O_Si_bridges": 38, "oxygens_on_one_Si": 20, "O_O_bonds": 0}, "structure_from_the_learned_potentials": {"cell_angstrom": [10.5, 10.5, 29.0], "elements": "O Si Si Si O O O Si O O O Si Si O Si O Si Si Si O Si O O Si O O O Si Si O O O O O Si O O Si O O Si O O O O Si O O Si O O O O Si O Si O O O Si Si O O Si O O O O O O O O Hf O O Hf O O O O Hf O O Hf Hf O Hf O O O Hf O Hf O O O O O Hf O Hf O O O Hf O O Hf O O Hf Hf O O Hf O O O O Hf Hf O O O O Hf O Hf O O Hf O O O Hf O O O Hf O Hf O O Hf Lu Dy O O O Lu O O Lu O Dy O O O O O Dy Lu O Dy", "tags": "11100011111001000110111001011001110001011000001100101011000001110010000121212211121221122211111221212111221211112122221122111122221211222222112111111111111111111111", "positions_angstrom": [[4.691, 2.04, 12.169], [6.796, 3.719, 15.996], [6.57, 7.139, 9.366], [1.159, 3.825, 6.129], [6.919, 7.622, 6.144], [6.469, 1.469, 6.366], [10.422, 4.425, 10.159], [9.787, 3.294, 11.084], [8.734, 6.556, 13.494], [9.283, 10.262, 10.89], [2.695, 0.603, 13.219], [8.874, 3.632, 6.454], [10.361, 4.846, 8.63], [0.549, 5.634, 13.016], [3.841, 4.795, 5.933], [1.033, 4.197, 7.716], [7.846, 0.888, 7.043], [8.321, 0.903, 10.149], [2.318, 0.139, 9.572], [4.77, 3.497, 5.534], [4.434, 3.62, 11.64], [10.23, 7.886, 11.569], [4.554, 9.913, 11.699], [8.081, 8.376, 7.028], [1.217, 0.791, 8.366], [0.322, 2.781, 12.18], [1.856, 8.238, 7.546], [6.502, 9.374, 14.648], [10.441, 9.19, 10.599], [8.982, 2.022, 6.748], [10.392, 9.069, 8.998], [3.272, 4.218, 12.519], [5.745, 7.67, 10.797], [6.898, 5.297, 16.539], [2.26, 1.358, 7.263], [3.602, 4.779, 7.532], [3.718, 9.927, 8.756], [10.242, 7.024, 12.968], [2.317, 4.683, 5.34], [9.288, 2.202, 10.025], [3.681, 0.751, 11.986], [7.567, 8.204, 8.588], [1.594, 2.268, 6.114], [10.159, 4.002, 5.503], [4.715, 6.122, 5.611], [6.066, 3.047, 6.417], [7.485, 6.004, 10.01], [7.156, 1.162, 11.183], [0.318, 7.854, 8.022], [0.245, 6.421, 8.795], [1.499, 9.712, 10.667], [8.157, 9.908, 6.487], [0.447, 8.0, 14.065], [4.162, 3.597, 8.474], [8.567, 3.943, 12.0], [5.072, 8.446, 12.137], [7.372, 3.883, 5.892], [3.384, 2.216, 8.075], [7.768, 0.681, 8.629], [3.17, 9.232, 7.38], [5.41, 7.195, 6.621], [4.144, 3.84, 10.054], [5.876, 4.19, 12.066], [0.569, 8.99, 15.318], [5.585, 6.609, 8.136], [2.811, 0.039, 6.486], [2.959, 1.206, 10.586], [9.612, 7.793, 6.901], [8.996, 4.578, 7.777], [4.389, 8.449, 6.689], [5.712, 3.369, 7.989], [6.343, 8.641, 13.192], [4.293, 0.245, 23.231], [7.745, 2.59, 16.774], [5.766, 0.246, 21.846], [3.336, 0.31, 19.485], [3.001, 9.003, 23.603], [8.286, 7.244, 21.652], [10.153, 5.465, 15.919], [7.13, 9.071, 19.943], [0.534, 2.105, 18.486], [8.289, 3.745, 21.653], [7.179, 0.142, 17.811], [4.293, 3.746, 23.234], [6.877, 5.498, 22.138], [1.768, 7.249, 18.052], [0.722, 5.433, 17.571], [5.76, 7.247, 21.844], [0.194, 1.995, 23.654], [0.194, 8.997, 23.656], [5.901, 1.894, 17.962], [4.339, 2.191, 19.352], [8.283, 3.576, 19.543], [7.116, 1.824, 19.891], [9.737, 6.442, 18.477], [3.04, 0.247, 21.645], [5.441, 8.994, 23.659], [1.92, 8.996, 19.953], [9.545, 3.745, 23.234], [7.26, 7.472, 17.946], [1.627, 5.5, 22.132], [4.65, 7.254, 17.883], [9.61, 1.939, 19.914], [1.85, 0.388, 18.138], [1.63, 1.998, 22.131], [0.509, 7.249, 21.841], [1.875, 5.501, 20.006], [6.88, 1.996, 22.139], [0.049, 10.454, 14.968], [9.743, 9.067, 19.478], [5.734, 9.044, 18.075], [8.513, 7.445, 19.591], [5.765, 3.747, 21.847], [7.404, 5.629, 19.948], [1.63, 8.998, 22.13], [0.514, 0.248, 21.84], [0.192, 5.497, 23.657], [5.439, 5.497, 23.66], [2.777, 5.99, 15.651], [3.1, 3.818, 19.577], [9.543, 7.246, 23.234], [8.291, 0.24, 21.653], [4.39, 5.387, 19.504], [4.635, 0.244, 17.843], [1.859, 2.06, 20.045], [8.487, 0.248, 19.443], [3.038, 3.748, 21.65], [9.548, 0.244, 23.233], [8.252, 5.498, 23.607], [8.254, 1.998, 23.608], [0.831, 9.125, 18.162], [2.998, 5.502, 23.603], [7.952, 8.96, 15.254], [6.474, 3.801, 18.642], [6.879, 8.996, 22.137], [3.034, 7.256, 21.648], [0.513, 3.748, 21.841], [3.002, 1.999, 23.602], [4.29, 7.248, 23.232], [5.442, 1.996, 23.66], [3.192, 7.216, 19.478], [9.846, 0.561, 17.786], [8.252, 8.996, 23.61], [6.039, 5.752, 18.335], [3.575, 7.802, 15.177], [8.579, 0.641, 15.787], [10.154, 8.428, 16.579], [9.884, 3.858, 18.323], [6.566, 0.493, 14.55], [2.174, 4.789, 14.092], [5.347, 3.055, 16.364], [4.398, 9.008, 19.639], [7.29, 5.674, 11.993], [9.003, 1.912, 14.078], [8.526, 6.958, 16.006], [1.032, 3.188, 14.828], [7.268, 3.938, 14.475], [1.898, 3.696, 17.941], [2.032, 9.034, 15.985], [4.007, 7.656, 13.061], [9.594, 4.045, 14.092], [0.847, 1.458, 13.685], [5.444, 8.811, 15.808], [6.936, 2.176, 12.985]]}, "structure_after_r2SCAN": {"cell_angstrom": [10.5, 10.5, 29.0], "elements": "O Si Si Si O O O Si O O O Si Si O Si O Si Si Si O Si O O Si O O O Si Si O O O O O Si O O Si O O Si O O O O Si O O Si O O O O Si O Si O O O Si Si O O Si O O O O O O O O Hf O O Hf O O O O Hf O O Hf Hf O Hf O O O Hf O Hf O O O O O Hf O Hf O O O Hf O O Hf O O Hf Hf O O Hf O O O O Hf Hf O O O O Hf O Hf O O Hf O O O Hf O O O Hf O Hf O O Hf Lu Dy O O O Lu O O Lu O Dy O O O O O Dy Lu O Dy", "tags": "11100011111001000110111001011001110001011000001100101011000001110010000121212211121221122211111221212111221211112122221122111122221211222222112111111111111111111111", "positions_angstrom": [[4.921, 2.006, 11.952], [7.086, 4.226, 15.722], [6.624, 7.083, 9.333], [1.159, 3.825, 6.129], [6.919, 7.622, 6.144], [6.469, 1.469, 6.366], [10.522, 4.461, 10.145], [9.819, 3.332, 11.003], [8.921, 6.667, 13.389], [9.308, 10.329, 10.86], [3.104, 0.614, 13.233], [8.874, 3.632, 6.454], [10.361, 4.846, 8.63], [0.781, 5.832, 12.807], [3.841, 4.795, 5.933], [1.033, 4.197, 7.716], [7.846, 0.888, 7.043], [8.368, 0.959, 10.11], [2.347, 0.163, 9.558], [4.77, 3.497, 5.534], [4.426, 3.564, 11.618], [10.254, 7.955, 11.446], [4.588, 9.79, 11.513], [8.081, 8.376, 7.028], [1.217, 0.791, 8.366], [0.371, 2.912, 12.113], [1.856, 8.238, 7.546], [6.781, 9.706, 14.423], [10.47, 9.285, 10.559], [8.982, 2.022, 6.748], [10.392, 9.069, 8.998], [3.177, 3.799, 12.597], [5.861, 7.565, 10.846], [7.236, 5.802, 16.25], [2.26, 1.358, 7.263], [3.602, 4.779, 7.532], [3.718, 9.927, 8.756], [10.386, 7.165, 12.831], [2.317, 4.683, 5.34], [9.368, 2.23, 9.936], [3.908, 0.717, 11.87], [7.567, 8.204, 8.588], [1.594, 2.268, 6.114], [10.159, 4.002, 5.503], [4.715, 6.122, 5.611], [6.066, 3.047, 6.417], [7.531, 5.944, 9.968], [7.273, 1.273, 11.188], [0.318, 7.854, 8.022], [0.245, 6.421, 8.795], [1.524, 9.772, 10.67], [8.157, 9.908, 6.487], [0.573, 8.183, 13.915], [4.162, 3.597, 8.474], [8.599, 4.029, 11.86], [5.226, 8.441, 12.12], [7.372, 3.883, 5.892], [3.384, 2.216, 8.075], [7.768, 0.681, 8.629], [3.17, 9.232, 7.38], [5.41, 7.195, 6.621], [4.098, 3.877, 10.055], [5.754, 4.35, 12.096], [0.86, 9.395, 14.931], [5.585, 6.609, 8.136], [2.811, 0.039, 6.486], [3.01, 1.215, 10.586], [9.612, 7.793, 6.901], [8.996, 4.578, 7.777], [4.389, 8.449, 6.689], [5.712, 3.369, 7.989], [6.518, 8.901, 13.037], [4.746, 0.802, 22.872], [8.054, 3.115, 16.512], [6.218, 0.803, 21.487], [3.728, 0.839, 19.125], [3.453, 9.56, 23.244], [8.738, 7.801, 21.292], [10.515, 5.851, 15.587], [7.571, 9.608, 19.618], [0.945, 2.663, 18.112], [8.741, 4.302, 21.294], [7.572, 0.632, 17.497], [4.746, 4.303, 22.874], [7.33, 6.055, 21.778], [2.136, 7.864, 17.733], [1.204, 5.952, 17.142], [6.213, 7.804, 21.484], [0.647, 2.552, 23.295], [0.646, 9.554, 23.297], [6.294, 2.415, 17.671], [4.75, 2.714, 19.064], [8.708, 4.111, 19.169], [7.539, 2.355, 19.543], [10.099, 7.036, 17.969], [3.492, 0.804, 21.286], [5.894, 9.551, 23.3], [2.339, 9.59, 19.61], [9.998, 4.302, 22.875], [7.596, 7.987, 17.652], [2.079, 6.057, 21.773], [4.942, 7.723, 17.473], [10.027, 2.48, 19.55], [2.274, 0.935, 17.75], [2.083, 2.554, 21.771], [0.962, 7.806, 21.482], [2.284, 6.048, 19.652], [7.333, 2.553, 21.78], [0.366, 10.82, 14.424], [10.161, 9.61, 19.158], [6.125, 9.565, 17.714], [8.94, 7.978, 19.206], [6.218, 4.304, 21.487], [7.864, 6.163, 19.606], [2.082, 9.555, 21.77], [0.967, 0.804, 21.481], [0.644, 6.054, 23.297], [5.891, 6.054, 23.3], [2.794, 6.272, 15.737], [3.527, 4.347, 19.221], [9.996, 7.803, 22.874], [8.744, 0.797, 21.294], [4.788, 5.945, 19.211], [5.032, 0.785, 17.52], [2.268, 2.598, 19.689], [8.91, 0.778, 19.099], [3.49, 4.305, 21.29], [10.0, 0.8, 22.873], [8.704, 6.055, 23.248], [8.707, 2.555, 23.249], [1.193, 9.711, 17.799], [3.45, 6.059, 23.244], [8.256, 9.294, 14.942], [6.836, 4.345, 18.382], [7.331, 9.553, 21.777], [3.486, 7.812, 21.288], [0.965, 4.305, 21.482], [3.454, 2.556, 23.243], [4.743, 7.805, 22.872], [5.894, 2.553, 23.3], [3.561, 7.76, 19.133], [10.262, 1.084, 17.443], [8.704, 9.552, 23.25], [6.424, 6.272, 18.046], [3.892, 8.047, 15.323], [8.93, 0.935, 15.512], [10.447, 9.064, 16.27], [10.307, 4.409, 17.994], [6.802, 0.813, 14.402], [2.375, 5.125, 13.976], [5.632, 3.612, 16.143], [4.807, 9.505, 19.267], [7.294, 5.752, 11.992], [9.087, 2.282, 13.966], [8.949, 7.366, 15.775], [1.281, 3.541, 14.775], [7.459, 4.406, 14.187], [2.335, 4.202, 17.62], [2.332, 9.436, 15.593], [4.32, 7.598, 13.197], [9.797, 4.294, 13.9], [1.461, 1.877, 13.488], [5.751, 9.226, 15.624], [7.07, 2.436, 12.894]]}, "notes_on_the_results": {"known_limit": "Where our DFT code holds a lanthanide's 4f shell in the core, it uses pslibrary's PAW files with an added f projector. That projector was set by agreement with VASP, so a repeat in VASP isn't wholly independent. "}, "run_times": ["melt and quench of 2 cells with the learned potential PET-MAD, 64 runs (164 atoms): 3,044 to 5,144 s each on 4 vCPUs (AMD EPYC).", "r²SCAN relaxation in our DFT code, 128 runs (164 atoms): 127 to 1,263 s each on 16 vCPUs (AMD EPYC, Intel Xeon).", "HSE06 single point in our DFT code, 4 runs (164 atoms): 567 to 900 s each on 16 vCPUs (AMD EPYC)."]}